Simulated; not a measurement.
{"formula": "In2(BF4)F", "space_group": "Cm", "property": "relaxed structure and formation energy", "method": {"name": "r²SCAN+rVV10", "program": "dft", "known_error": "On layered crystals in our tests, it missed measured formation enthalpies by 0.08 eV per atom and volumes by 1.9% on average; but in 131 F-rich crystals, r²SCAN+rVV10, mostly without a U, made every volume smaller than the measured one, by 6% on average. Its competing phases and elements may have used any of our builds. Put on one zero, their energies agreed within 0.13 meV per atom in nine of ten, but about one magnetic run in fifty ended in another state."}, "notes": ["A learned potential took the relaxation's first steps, and DFT finished it. No distortion of lower symmetry was looked for, except any that an order of spins or orbitals brings, so the crystal may be unstable against one.", "The hull is built from a list of measured and predicted phases of these elements, in the same method. Most of those were relaxed by a learned potential and then loosely by DFT, which in a few left the potential's cell as it was.", "A label such as F1 counts that element's sites, in the structure's order.", "The formation energy is relative to fcc In, α-rhombohedral B and F₂ molecules.", "Our list of phases has no other structure of this formula, so none was compared.", "The gap of a halide in r²SCAN+rVV10 is typically 25 to 35% too narrow, by our tests."], "structure": {"cell": {"a": 5.496, "b": 8.391, "c": 5.816, "beta": 104.47}, "sites": [["In", "4b", 0, 0.2232, 0], ["B", "2a", 0.3703, 0, 0.4653], ["F", "2a", 0.1222, 0, 0.3071], ["F", "2a", 0.5452, 0, 0.3303], ["F", "2a", 0.9545, 0, 0.8119], ["F", "4b", 0.3922, 0.1382, 0.6023]], "relaxed_in": "r²SCAN+rVV10", "before_relaxation": {"source": "a calculated one from the Alexandria database", "space_group": "Cm", "cell": {"a": 5.687, "b": 8.595, "c": 6.048, "beta": 104.77}, "sites": [["In", "4b", 0, 0.2249, 0], ["B", "2a", 0.368, 0, 0.4681], ["F", "2a", 0.125, 0, 0.3157], ["F", "2a", 0.5362, 0, 0.3332], ["F", "2a", 0.9519, 0, 0.8278], ["F", "4b", 0.3935, 0.136, 0.6032]]}}, "values": {"formation_energy_eV_per_atom": -2.488, "energy_above_hull_meV_per_atom": 38, "cohesive_energy_eV_per_atom": 4.49, "band_gap_eV": 1.16, "gap_is_direct": true, "least_direct_gap_eV": 1.16, "density_g_per_cm3": 4.29, "volume_Å3_per_atom": 16.23, "magnetic_order": "none", "dimensions_of_bonding": 2, "is_polar": true, "nearest_neighbours_Å": {"B–F": 1.39, "In–F": 2.15}, "neighbours": {"In": "3 F (1 at 2.15, 1 at 2.52 and 1 at 2.56 Å) and 2 In at 2.78 Å [InF₃, flat, with angles of 72, 88 and 160°; 1 more F at 2.98 Å]", "B": "4 F (3 at 1.39 and 1 at 1.44 Å)", "F1": "1 B at 1.44 Å and 2 In at 2.56 Å", "F2": "1 B at 1.39 Å", "F3": "2 In at 2.15 Å (121° apart)", "F4": "1 B at 1.39 Å and 1 In at 2.52 Å (B–F–In 151°)"}, "lowest_mixture_of_other_formulas": [{"formula": "InBF4", "space_group": "Pnma", "share_of_atoms": 0.75, "formation_energy_eV_per_atom": -2.739, "structure_is_from": "the Materials Project"}, {"formula": "InF2", "space_group": "C2/c", "share_of_atoms": 0.188, "formation_energy_eV_per_atom": -2.52, "structure_is_from": "Alexandria"}, {"formula": "In", "share_of_atoms": 0.062}], "energy_above_that_mixture_meV_per_atom": 38}, "notes_on_the_results": {"notes": ["Through its 3 F, In shares an edge with 1 In, and corners with 2 B. Through its 4 F, B shares corners with 4 In.", "The strongest bonds, judged by their lengths, form layers, and the shortest contact between those is In–F at 2.56 Å. The longer bonds between the layers would make it count as three-dimensional if all were about 0.1 Å shorter, so calling it layered says little about how firmly the layers hold.", "No moments survive from a start with parallel spins.", "The band gap is direct, at the zone-boundary point k = (0, 1, 0.5). The valence bands are as high at the zone-boundary point k = (0, 1, 0), to within 0.01 eV. Here k is in the reciprocal axes of the conventional cell."]}, "run_times": {"relaxation_and_ground_state": ["The learned potential PET-MAD, first guess at the structure, which DFT may not use (8 atoms): 11 s on 4 vCPUs (AMD EPYC).", "r²SCAN+rVV10 single point (8 atoms, 64 k-points, spin-polarised): 12 s on 4 vCPUs (AMD EPYC).", "r²SCAN+rVV10 relaxation, 2 runs (8 atoms): 11 s (128 k-points, 9 steps) and 13 s (288 k-points, 6 steps) on 16 vCPUs (AMD EPYC).", "r²SCAN+rVV10 single point with band energies (8 atoms, 84 k-points, bands at 150 k-points): 6 s on 16 vCPUs (AMD EPYC).", "r²SCAN+rVV10 single point with band energies (8 atoms, 84 k-points, bands at 26 k-points): 9 s on 4 vCPUs (AMD EPYC).", "Together these used 10 vCPU-minutes."]}}